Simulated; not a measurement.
{"formula": "HgIr2S4", "space_group": "Fd-3m", "property": "band gap", "method": {"name": "HSE06, without phonons or spin–orbit coupling, but for the values that name the coupling", "program": "dft", "known_error": "In our tests on nine compounds of Pd, Pt or Ir without moments, none an oxide, fluoride or chloride, HSE06 missed the measured gap by 0.3 eV on average, either way."}, "notes": ["In our tests on eight semiconductors of Ru or Ir, HSE06's gaps were 0.3 eV wider than measured on average, and r²SCAN's were the nearer in six.", "HSE06's band edges were sought on its k-mesh, at points where the ground state's bands lie at or near their edges, and where its own levels pointed to a narrower gap. So a place that symmetry doesn't fix is usually taken from those bands, and is only rough.", "The change that spin–orbit coupling makes to the gap is from HSE06 made self-consistent with it.", "Coordinates of k are in the reciprocal axes of the conventional cell."], "values": {"band_gap_eV": 1.87, "gap_type": "indirect", "valence_top_at": "near k = (0.78, 0.67, 0)", "conduction_bottom_at": "Γ", "least_direct_gap_eV": 1.99, "least_direct_gap_at": "near k = (0.86, 0, 0)", "band_gap_with_spin_orbit_eV": 1.79, "least_direct_gap_with_spin_orbit_eV": 1.92}, "structure": {"origin_choice": 2, "cell": {"a": 10.242}, "sites": [["Hg", "8a", 0.125, 0.125, 0.125], ["Ir", "16d", 0.5, 0.5, 0.5], ["S", "32e", 0.2691, 0.2691, 0.2691]], "relaxed_in": "r²SCAN", "starting_structure": "a guess, made by putting other elements into a structure that a learned potential had relaxed, and scaling its cell"}, "ground_state": {"method": "r²SCAN", "program": "dft", "energy_above_hull_meV_per_atom": 0, "band_gap_eV": 1.09, "band_gap_with_spin_orbit_eV": 1.03, "magnetic_order": "none"}, "run_times": {"this_property": ["HSE06 single point with band energies, 2 runs (14 atoms, bands at 2 k-points): 24 s (16 k-points) and 33 s (4×4×4 k-mesh) on 16 vCPUs (Intel Xeon).", "HSE06+SOC single point with band energies (14 atoms, 16 k-points, bands at 2 k-points): 3.1 min on 16 vCPUs (Intel Xeon).", "Together these used 66 vCPU-minutes."]}}